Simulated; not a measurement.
{"material": "amorphous GeO₂", "defect": "Co in place of Ge", "method": "These results are calculated by density functional theory, in the hybrid HSE06 unless a key names another functional. The film is modelled by 6 periodic cells, with no surface, which were chosen from 11 for a low energy and a wide gap. First the learned potential PET-MAD-S 1.6 quenched them from the melt at about 60 K/ps, with springs to keep hot anions from pairing. r²SCAN then aged each by keeping whichever of over 100 local disturbances lowered it, and r²SCAN+rVV10 relaxed it to zero stress. Plain r²SCAN then relaxed its atoms once more. Each site is a random Ge atom of a cell. The film only relaxes about the defect, and isn't melted or annealed with it, so an impurity that was there during growth may be bonded otherwise. Our plane-wave PAW DFT code relaxed each charge at fixed volume and spin, first in r²SCAN (500 eV) from distorted starts and from the neighbouring charges' structures, and then in HSE06 (450 eV) from the best of those, at the k-point (¼, ¼, ¼), with Γ too for the band edges. Spin–orbit coupling and zero-point motion are left out. Charged cells have Kumagai and Oba's correction, and vertical levels that of Gake et al., both in our own code, with the film's dielectric constants from perturbation theory in r²SCAN, at Γ in one to three of its cells.", "known_error": "In our tests, mostly on vacancies, H and main-group guests in oxides and nitrides, a site's thermodynamic level in HSE06 moved by 0.05 eV in VASP at the same structures (root mean square), by 0.2 in a cell four times as large, and by 0.2 with 60% more starts, which moved a mean of six sites by 0.1. Most hardly moved, and a few by 1 eV or more. Those starts moved HSE06's vertical levels by 0.4 eV, and formation energies in both HSE06 and r²SCAN by 0.2, apart from two sites in Si₃N₄. Where we compared them, HSE06's gaps of such cells lay from about 1.5 eV under measured ones (SiO₂ and AlN) to about 1 over (Nb₂O₅), so whether a level near an edge is in a real film's gap isn't settled.", "check_against_measurements": "In HSE06, eleven vertical levels in amorphous oxides were 0.9 eV from measured absorption, photoemission and detrapping energies (root mean square), which misses our bar of 0.6, though an absorption also has the attraction that these leave out. The error in a change was 1.2 eV, against 2.1 for predicting none. HSE06's thermodynamic levels in two silicate glasses failed against redox potentials in melts: under 80% of pairs were in order, and changes were worse than predicting none. A melt compensates each charge and these cells don't, and the errors follow the defect's charge, by about 1 eV for each unit.", "definitions": "A level is the Fermi level at which two relaxed charges are equal in energy, whatever barrier lies between them. A vertical level keeps the atoms of its first charge, and has no attraction between electron and hole. Each method's edges are its own highest filled and lowest empty levels of the same cell with nothing added. They can be tail states, and they and the film's own traps can lie on the miscoordinated atoms that a fast quench leaves. U is the level at which a charge gains an electron less that at which it loses one. It is given only at sites where every carrier is on or beside the defect, and the spin on the Co changes in both steps with no bond between anions made or broken, so its mean needn't be the difference of the mean levels. A carrier counts as spread if under about half of it lies in a sphere of 15 atoms' volume. So small a cell can't hold a shallow, hydrogen-like state. A state with no unpaired electron is spin-restricted. Each method has its own state of each charge, which is the lowest that it found, except that one with a spread carrier has to be 0.7 eV lower to count, and one with a carrier trapped elsewhere 0.5 eV. Charges that weren't tried can be lower, as the film itself can trap further carriers. A bond is any contact within 0.45 Å of the covalent radii's sum that no third atom bridges at over 80°. Formation energies have the Fermi level at the method's own valence edge, and exchange atoms with fcc Co and Ge. They leave out what the glass itself gained, where undoing the defect shows a gain. If the Co held all the change, its formal valence would be the charge plus 4. An atom's spin or share is that in its Voronoi cell.", "charges_tried": ["+1", "0", "−1", "−2"], "charges_left_out_as_too_large_for_the_cell": ["−3"], "site": "1 of 6", "place_angstrom": [10.49, 8.45, 7.55], "bonds_of_the_Ge_that_was_there_in_r2scan": "O at 1.72, O at 1.74, O at 1.74, O at 1.75 Å", "the_host_cells_atoms_by_number_of_bonds_in_r2scan": {"Ge": {"4": 36}, "O": {"2": 72}}, "structure_before_relaxing_made_from_the_r2scan_host": {"lattice_angstrom": [[11.444, -0.068, -0.373], [-0.068, 12.42, 0.459], [-0.373, 0.459, 12.699]], "positions_angstrom": {"Ge1": [3.76, 1.46, 8.54], "Ge2": [0.64, 10.19, 10.14], "Ge3": [9.76, 11.11, 5.65], "Ge4": [7.08, 12.01, 9.67], "Ge5": [5.91, 4.74, 8.58], "Ge6": [6.96, 0.12, 1.42], "Ge7": [3.32, 8.8, 7.38], "Ge8": [0.88, 7.41, 3.14], "Ge9": [5.76, 1.45, 11.22], "Ge10": [6.03, 5.96, 5.7], "Ge11": [4.54, 4.21, 11.34], "Ge12": [0.27, 11.69, 3.42], "Ge13": [8.16, 3.76, 5.12], "Ge14": [1.44, 3.83, 12.11], "Ge15": [4.86, 7.42, 12.42], "Ge16": [2.68, 9.98, 2.54], "Ge17": [5.54, 9.24, 9.69], "Ge18": [11.09, 4.19, 6.23], "Ge19": [-0.17, 1.21, 6.78], "Ge20": [9.24, 10.26, 10.93], "Ge21": [9.39, 7.96, 2.38], "Ge22": [6.57, 2.08, 7.36], "Ge23": [7.41, 10.18, 3.67], "Ge24": [11.04, 1.77, 0.88], "Ge25": [1.26, 6.89, 6.11], "Ge26": [7.54, 7.35, 8.1], "Ge27": [8.21, 2.91, 2.11], "Ge28": [0.89, 6.27, 0.23], "Ge29": [9.81, 11.58, 0.73], "Ge30": [2.2, 9.34, 12.5], "Ge31": [4.9, 8.51, 4.62], "Ge32": [7.41, 5.89, 1.35], "Ge33": [0.74, 2.91, 9.08], "Ge34": [9.13, 7.42, 12.09], "Ge35": [1.94, 11.64, 7.79], "O36": [2.0, 11.35, 3.38], "O37": [0.73, 11.54, 9.04], "O38": [10.75, 7.72, 3.42], "O39": [8.85, 8.56, 10.79], "O40": [8.56, 11.0, 12.35], "O41": [9.99, 7.98, 0.74], "O42": [-0.13, 2.69, 5.87], "O43": [2.2, 10.05, 10.9], "O44": [10.34, 1.03, 12.32], "O45": [4.0, 8.82, 8.98], "O46": [7.2, 0.84, 10.44], "O47": [-0.19, 7.68, 6.62], "O48": [9.27, 7.39, 8.2], "O49": [3.12, 3.36, 11.92], "O50": [4.82, 2.18, 7.36], "O51": [8.93, 3.19, 3.67], "O52": [0.53, 3.16, 10.78], "O53": [8.59, 9.48, 2.59], "O54": [8.43, 6.52, 2.62], "O55": [9.79, 12.65, 6.44], "O56": [5.65, 8.4, 11.22], "O57": [6.99, 0.42, 7.7], "O58": [0.75, 5.27, 5.72], "O59": [0.22, 4.37, 8.26], "O60": [11.0, 10.74, 1.7], "O61": [6.97, 1.68, 2.2], "O62": [11.59, 8.7, 8.89], "O63": [5.23, 5.09, 7.0], "O64": [6.9, 4.88, 4.66], "O65": [10.4, 6.26, 11.86], "O66": [4.81, 5.71, 12.12], "O67": [1.22, 12.79, 6.71], "O68": [9.61, 2.77, 1.06], "O69": [6.83, 8.86, 8.59], "O70": [6.88, 6.09, 9.13], "O71": [2.57, 7.23, 7.22], "O72": [4.83, 6.77, 4.71], "O73": [4.55, 9.16, 6.2], "O74": [8.69, -0.15, 1.33], "O75": [0.0, 0.98, 2.76], "O76": [1.9, 7.39, 4.55], "O77": [6.58, 8.83, 4.34], "O78": [4.05, 9.3, 3.34], "O79": [2.1, 10.03, 7.13], "O80": [0.99, 2.8, 0.84], "O81": [7.37, 2.39, 5.86], "O82": [7.71, 6.5, 12.42], "O83": [2.35, 2.47, 8.58], "O84": [0.73, 8.37, 12.38], "O85": [6.99, 3.35, 8.51], "O86": [9.37, 4.56, 6.12], "O87": [4.39, 1.25, 10.16], "O88": [9.79, 9.9, 6.9], "O89": [6.29, 11.24, 2.87], "O90": [8.56, 11.1, 9.56], "O91": [7.15, 7.08, 6.42], "O92": [11.1, 10.93, 4.53], "O93": [5.89, 3.14, 11.66], "O94": [1.48, 8.75, 2.23], "O95": [4.52, 4.48, 9.6], "O96": [3.01, 10.24, 0.84], "O97": [10.94, 10.61, 10.99], "O98": [3.29, 8.02, 12.79], "O99": [8.21, 11.12, 4.89], "O100": [0.92, 6.08, 1.99], "O101": [5.96, 0.07, 0.0], "O102": [3.44, 12.25, 8.41], "O103": [5.73, 10.94, 10.03], "O104": [7.15, 4.21, 1.62], "O105": [1.58, 5.57, 12.19], "O106": [-0.32, 1.65, 8.48], "O107": [6.05, 6.98, 1.27], "Co108": [10.49, 8.45, 7.55]}}, "gap_in_hse06_ev": 5.41, "gap_in_r2scan_ev": 4.13, "levels": [{"charges": "+1/0", "above_valence_edge_in_hse06_ev": 0.58, "below_conduction_edge_in_hse06_ev": 4.82, "above_valence_edge_in_r2scan_ev": 0.07, "notes_on_hse06": ["Here the spin changes on the atoms beside the Co, and hardly on the Co itself."]}, {"charges": "0/−1", "above_valence_edge_in_hse06_ev": 2.74, "below_conduction_edge_in_hse06_ev": 2.67, "above_valence_edge_in_r2scan_ev": 2.5}, {"charges": "−1/−2", "above_valence_edge_in_hse06_ev": 4.85, "below_conduction_edge_in_hse06_ev": 0.56, "above_valence_edge_in_r2scan_ev": 4.3}], "vertical_levels": [{"from_charge": "+1", "to_charge": "0", "above_valence_edge_in_hse06_ev": 1.76, "below_conduction_edge_in_hse06_ev": 3.65}, {"from_charge": "0", "to_charge": "+1", "above_valence_edge_in_hse06_ev": -0.15, "below_conduction_edge_in_hse06_ev": 5.56, "notes_on_hse06": ["Here it lies within the valence band."]}, {"from_charge": "0", "to_charge": "−1", "above_valence_edge_in_hse06_ev": 3.7, "below_conduction_edge_in_hse06_ev": 1.71}, {"from_charge": "−1", "to_charge": "0", "above_valence_edge_in_hse06_ev": 1.81, "below_conduction_edge_in_hse06_ev": 3.59}, {"from_charge": "−1", "to_charge": "−2", "above_valence_edge_in_hse06_ev": 6.13, "below_conduction_edge_in_hse06_ev": -0.73, "notes_on_hse06": ["Here it lies within the conduction band."]}, {"from_charge": "−2", "to_charge": "−1", "above_valence_edge_in_hse06_ev": 3.53, "below_conduction_edge_in_hse06_ev": 1.88}], "u_by_charge_in_hse06_ev": {"−1": 2.11}, "states_in_hse06": [{"charge": "+1", "unpaired_electrons": 4, "carriers": "on or beside the defect", "lowest_of_the_charges_tried_at_fermi_levels": "below 0.58 eV", "formation_energy_in_r2scan_ev": 3.13, "correction_included_in_hse06_ev": 0.27, "bonds_of_the_added_Co": "O at 1.72, O at 1.72, O at 1.74, O at 1.96 Å", "atoms_with_most_spin": [{"atom": "Co108", "spin": 3.24}, {"atom": "O48", "spin": -0.79, "from_the_added_atom_angstrom": 2.0, "bonds": "Ge at 1.84, Co at 1.96 Å"}, {"atom": "O88", "spin": 0.52, "from_the_added_atom_angstrom": 1.7, "bonds": "Co at 1.72, Ge at 1.78 Å"}, {"atom": "O47", "spin": 0.5, "from_the_added_atom_angstrom": 1.7, "bonds": "Co at 1.72, Ge at 1.77 Å"}], "other_minima": [{"uncorrected_energy_over_this_in_hse06_ev": 0.12, "unpaired_electrons": 4}, {"uncorrected_energy_over_this_in_hse06_ev": 0.51, "unpaired_electrons": 2}, {"uncorrected_energy_over_this_in_hse06_ev": 0.56, "unpaired_electrons": 2}, {"uncorrected_energy_over_this_in_hse06_ev": 0.73, "unpaired_electrons": 0}, {"uncorrected_energy_over_this_in_hse06_ev": 0.8, "unpaired_electrons": 2}], "unpaired_electrons_tried_in_either_method": [0, 2, 4], "starts": {"HSE06": 9, "r²SCAN": 19}, "largest_force_ev_per_angstrom": 0.012, "relaxed_positions_of_atoms_that_moved_over_0.15_angstrom": {"Ge17": [5.43, 9.29, 9.79], "Ge26": [7.32, 7.31, 8.22], "O47": [-0.16, 7.58, 6.72], "O48": [9.15, 7.41, 8.37], "O56": [5.56, 8.49, 11.32], "O70": [6.74, 6.03, 9.22], "O78": [4.03, 9.38, 3.5]}}, {"charge": "0", "unpaired_electrons": 5, "carriers": "on or beside the defect", "lowest_of_the_charges_tried_at_fermi_levels": "above 0.58 eV and below 2.74 eV", "formation_energy_in_r2scan_ev": 3.2, "bonds_of_the_added_Co": "O at 1.74, O at 1.74, O at 1.77, O at 1.78 Å", "atoms_with_most_spin": [{"atom": "Co108", "spin": 3.35}, {"atom": "O88", "spin": 0.4, "from_the_added_atom_angstrom": 1.7, "bonds": "Co at 1.74, Ge at 1.75 Å"}, {"atom": "O47", "spin": 0.38, "from_the_added_atom_angstrom": 1.7, "bonds": "Ge at 1.73, Co at 1.74 Å"}, {"atom": "O48", "spin": 0.36, "from_the_added_atom_angstrom": 1.8, "bonds": "Ge at 1.73, Co at 1.77 Å"}], "unpaired_electrons_tried_in_either_method": [1, 3, 5], "starts": {"HSE06": 2, "r²SCAN": 12}, "largest_force_ev_per_angstrom": 0.016, "relaxed_positions_of_atoms_that_moved_over_0.15_angstrom": {"O47": [-0.12, 7.55, 6.7]}}, {"charge": "−1", "unpaired_electrons": 4, "carriers": "on or beside the defect", "lowest_of_the_charges_tried_at_fermi_levels": "above 2.74 eV and below 4.85 eV", "formation_energy_in_r2scan_ev": 5.69, "correction_included_in_hse06_ev": 0.29, "bonds_of_the_added_Co": "O at 1.81, O at 1.83, O at 1.83, O at 1.85 Å", "atoms_with_most_spin": [{"atom": "Co108", "spin": 3.19}, {"atom": "O48", "spin": 0.19, "from_the_added_atom_angstrom": 1.8, "bonds": "Ge at 1.70, Co at 1.83 Å"}, {"atom": "O47", "spin": 0.18, "from_the_added_atom_angstrom": 1.8, "bonds": "Ge at 1.70, Co at 1.81 Å"}, {"atom": "O88", "spin": 0.17, "from_the_added_atom_angstrom": 1.8, "bonds": "Ge at 1.70, Co at 1.83 Å"}], "unpaired_electrons_tried_in_either_method": [0, 2, 4], "starts": {"HSE06": 1, "r²SCAN": 13}, "largest_force_ev_per_angstrom": 0.011, "relaxed_positions_of_atoms_that_moved_over_0.15_angstrom": {"Ge25": [1.32, 6.7, 6.14], "O42": [-0.25, 2.58, 5.94], "O47": [-0.19, 7.24, 6.69], "O48": [9.21, 7.21, 8.4], "O55": [9.83, 12.47, 6.61], "O58": [0.99, 5.02, 5.77], "O70": [6.66, 6.1, 9.16], "O88": [9.79, 9.61, 6.61], "O94": [1.45, 8.82, 2.38], "O99": [8.29, 11.24, 4.79], "Co108": [10.49, 8.23, 7.58]}}, {"charge": "−2", "unpaired_electrons": 3, "carriers": "on or beside the defect", "lowest_of_the_charges_tried_at_fermi_levels": "above 4.85 eV", "formation_energy_in_r2scan_ev": 9.99, "correction_included_in_hse06_ev": 1.12, "bonds_of_the_added_Co": "O at 1.92, O at 1.94, O at 1.96, O at 2.02 Å", "atoms_with_most_spin": [{"atom": "Co108", "spin": 2.74}], "unpaired_electrons_tried_in_either_method": [1, 3], "starts": {"HSE06": 1, "r²SCAN": 14}, "largest_force_ev_per_angstrom": 0.013, "relaxed_positions_of_atoms_that_moved_over_0.15_angstrom": {"Ge2": [0.76, 9.99, 10.0], "Ge3": [9.86, 10.96, 5.69], "Ge5": [5.74, 4.73, 8.55], "Ge18": [11.15, 4.42, 6.35], "Ge25": [1.51, 6.43, 6.16], "O37": [0.82, 11.41, 8.99], "O38": [10.71, 7.52, 3.5], "O40": [8.71, 11.06, 12.26], "O42": [-0.46, 2.76, 6.12], "O47": [-0.1, 6.51, 6.81], "O48": [9.16, 7.11, 8.48], "O55": [9.86, 12.45, 6.61], "O58": [1.32, 4.7, 5.92], "O59": [0.11, 4.32, 8.44], "O62": [11.99, 8.48, 8.78], "O70": [6.53, 6.14, 9.16], "O76": [1.91, 7.13, 4.6], "O79": [2.2, 10.12, 6.91], "O84": [0.73, 8.43, 12.55], "O86": [9.41, 4.72, 6.04], "O88": [9.92, 9.5, 6.51], "O92": [11.18, 11.06, 4.5], "O94": [1.36, 8.84, 2.54], "O95": [4.38, 4.37, 9.59], "O97": [11.01, 10.47, 10.81], "O99": [8.33, 11.22, 4.83], "O106": [-0.27, 1.52, 8.61], "Co108": [10.59, 7.97, 7.52]}}]}